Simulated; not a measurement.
{"formula": "RhAu2Zn4", "space_group": "I4/mmm", "property": "Mössbauer parameters", "of": {"nucleus": "197Au"}, "method": {"name": "r²SCAN", "program": "dft", "known_error": "Those of linear gold(I) were 11 to 38% too small, and those of square-planar gold(III) up to 1.9 mm/s off, most of all where the measured one is near zero."}, "notes": ["Spin–orbit coupling is left out, which can move the gradients at and beside Au. In our tests it moved some heavy elements' by next to nothing, and Bi's in Bi₂Se₃ by over half."], "structure": {"cell": {"a": 4.287, "c": 12.209}, "sites": [["Rh", "2a", 0, 0, 0], ["Au", "4e", 0, 0, 0.2429], ["Zn", "8g", 0, 0.5, 0.1095]], "relaxed_in": "r²SCAN", "starting_structure": "a calculated one from the Alexandria database"}, "values": {"sites": {"Au": {"isomer_shift_mm_per_s": null, "quadrupole_splitting_mm_per_s": -0.82, "Vzz_1e21_V_per_m2": -7.76, "asymmetry": 0, "Vzz_axis": "along c (towards a neighbouring Rh)"}}}, "ground_state": {"method": "r²SCAN", "program": "dft", "energy_above_hull_meV_per_atom": 98, "magnetic_order": "none"}, "notes_on_the_results": {"notes": ["The parameters are for atoms at rest. Velocities are for the γ ray of 77.3 keV. The splitting has the sign of eQVzz, for the ground level's tabulated quadrupole moment Q of +547 mb (Stone, IAEA, INDC(NDS)-0833, 2021).", "At Au the isomer shift comes out as +2.05 mm/s.", "At Au, a coarser mesh of k-points changes the quadrupole splitting by 0.08 mm/s.", "By Löwdin's projections in the DFT code, Au's d orbitals hold 9.79 electrons, and dxy + dx²−y² − (dxz + dyz)/2 − dz² is 0.00, with z along the axis of Vzz. These counts move charge from anions to cations, so they compare only between sites with like neighbours, and to about 0.03 electron. A positive imbalance makes Vzz more positive, but uneven p orbitals, which aren't counted, often outweigh it.", "The isomer shift is against a source in Pt, from the density at the nucleus by a straight line that is fitted to the measured shifts of 12 sites. It misses those by nearly a fifth of their range, so the shift isn't given as a value."]}, "run_times": {"this_property": ["r²SCAN single point with electric field gradients (7 atoms, 4,000 k-points): 29 s on 4 vCPUs (Intel Xeon).", "r²SCAN single point with electric field gradients on a coarser k-mesh as a check (7 atoms, 1,728 k-points): 17 s on 4 vCPUs (Intel Xeon).", "r²SCAN single point (7 atoms, 800 k-points): 24 s on 4 vCPUs (Intel Xeon).", "Together these used 4.7 vCPU-minutes."]}}